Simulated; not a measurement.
{"formula": "C10H12La2O16", "space_group": "P2_1/c", "property": "point defect", "of": {"defect": "O vacancy", "site": ["O", "4e", 0.309, 0.1588, 0.1301]}, "method": {"name": "r²SCAN+rVV10 supercell at one k-point, searched from several starting structures in PBEsol, corrected for its size, and set against HSE06's band edges", "program": "VASP 6.6.1, with our DFT code for the band edges and the permittivity, and pydefect 0.10.1 for the correction", "known_error": "Seven anion vacancies' levels were 0.6 eV from measured ones on average; formation energies were 0.5 eV off for Schottky and Frenkel pairs, nearly all in halides, and a like calculation of neutral oxygen vacancies was 0.8 eV off."}, "notes": ["The remaining notes are on the crystal's structure and ground state.", "The gap in r²SCAN+rVV10 is typically 20 to 30% too narrow, by our tests."], "caution": "Some of these results are doubtful; see the notes after them.", "values": {"stable_charges": null, "transition_levels": null, "formation_energy_with_fermi_level_at_valence_band_top_eV": null, "formation_energy_with_fermi_level_in_mid_gap_eV": null}, "structure": {"cell": {"a": 6.924, "b": 17.333, "c": 6.827, "beta": 104.97}, "sites": [["La", "4e", 0.2351, 0.0817, 0.4212], ["H", "4e", -0.0012, 0.1904, 0.8073], ["H", "4e", 0.0622, 0.6998, 0.4581], ["H", "4e", 0.2951, 0.7168, 0.0109], ["H", "4e", 0.3613, 0.0982, 0.9194], ["H", "4e", 0.332, 0.6794, 0.2581], ["H", "4e", 0.4795, 0.5499, 0.6558], ["C", "4e", 0.0237, 0.2258, 0.9455], ["C", "4e", 0.0963, 0.5221, 0.4962], ["C", "4e", 0.2449, 0.2232, 0.0528], ["C", "4e", 0.2342, 0.5966, 0.0219], ["C", "4e", 0.2334, 0.6772, 0.1048], ["O", "4e", 0.0328, 0.6964, 0.1002], ["O", "4e", 0.0703, 0.5649, 0.9361], ["O", "4e", 0.083, 0.5703, 0.3577], ["O", "4e", 0.2519, 0.506, 0.6318], ["O", "4e", 0.309, 0.1588, 0.1301], ["O", "4e", 0.3471, 0.2173, 0.555], ["O", "4e", 0.3862, 0.0731, 0.8007], ["O", "4e", 0.3986, 0.5628, 0.0399]], "relaxed_in": "r²SCAN+rVV10", "starting_structure": "a measured one from the Crystallography Open Database"}, "ground_state": {"method": "r²SCAN+rVV10", "program": "our DFT code", "energy_above_hull_meV_per_atom": 126, "magnetic_order": "none"}, "notes_on_the_results": {"notes": ["Charges from +2 to −2 were calculated, in a supercell of 240 atoms whose images lie 10.9 Å apart. There, at one mean-value k-point, away from Γ, VASP relaxed nine defect structures with PBEsol, and then, with r²SCAN+rVV10, the best at each charge that the defect held. A relaxation stops, often at its first step in the second functional, once it is predicted to gain under 4 meV more in the first or 8 meV in the second, and that gain is counted. One that runs out of steps may have up to 50 meV left. The size correction (after Kumagai and Oba) uses a static permittivity of 5.5 to 6.7 by axis. Of two sites it is on the one that is lowest at a charge of 0, by 0.35 eV in PBEsol. Its other charges were started only there, and on another site its levels may differ. Of the eight sites that O has, only three were calculated.", "The band edges are HSE06's, by our DFT code, 5.5 eV apart. Aligned by the mean electrostatic potential, HSE06's valence-band top lies 0.80 eV below r²SCAN+rVV10's, and its conduction-band bottom 0.58 eV above r²SCAN+rVV10's, whose gap is 4.16 eV with the supercell's settings. Unless it is said below, a deep level stays put while those edges move, so its depth changes by that edge's shift.", "The defect's levels aren't settled, since at a charge of +2, −1 and −2 a run didn't finish or didn't settle.", "The study goes on without counting those runs of the defect, so none of the numbers below is settled. That leaves no calculated state at a charge of +2, −1 and −2, though one there may be stable. It may lie far lower, so any formation energy below may be far too high, and any charge beyond those that were calculated is a guess. As the Fermi level rises through the gap, the defect's charge goes from +1 to 0. (+1/0) lies 2.77 eV above the valence-band top and 2.76 eV below the conduction-band bottom.", "At a charge of 0, its nearest C (at first 1.27 Å away) moves about 0.05 Å inwards. At a charge of +1, with one unpaired electron and 76% of the atoms' spin on one C and one O, its nearest C (at first 1.27 Å away) moves about 0.05 Å inwards.", "Formation energy, not settled: 2.98 eV with the Fermi level in mid-gap (0.21 eV at the valence-band top and 2.98 eV at the conduction-band bottom), with a chemical potential, counted from the element at 0 K, of −2.08 eV for O, in equilibrium with elemental C, solid CO₂ from the Materials Project and solid H₂O from the Materials Project. By these energies the crystal can't form from H₂ and O₂ at 1000 K and 1 bar (−0.71 eV for H and −1.10 eV for O), so, of the growths that its competing phases allow, the one that needs the least of those gases is taken, whether or not it is the best. These energies put the crystal 126 meV per atom above its competing phases of other formulas, so it is taken as level with them, which narrows the chemical potentials' range or fixes them.", "At a charge of 0 the defect can capture a hole from the valence-band top, which frees 2.77 eV. Its luminescence isn't settled, since its levels aren't, so these numbers are only for information. The atoms then move, by 3.9 amu^½ Å in mass-weighted distance, and give 1.27 eV to phonons, so the emission peaks at 1.50 eV. Of that relaxation, 0.29 eV is the correction for the cell's size, mostly for the ions' polarisation beyond it. The motion and its forces are only those within the cell. By the forces that set off that motion, the phonons' mean energy is 127 meV, and so the Huang–Rhys factor is 10.0. That makes the band 0.95 eV wide at half its height in the cold, and 0.95 eV at 300 K. The two states' parabolas cross 0.44 eV up, which is the classical barrier to capture without light. Any error in HSE06's gap passes into these energies.", "At a charge of +2, −1 and −2 at least one starting structure didn't settle, or rearranged the whole cell, and is left out. It didn't settle on every site, so a lower one may have been missed."]}, "run_times": {"this_property": ["Our DFT code, r²SCAN single point, 2 runs (80 atoms): 10 s (12 k-points) and 21 s (60 k-points) on 16 vCPUs (AMD EPYC).", "Our DFT code, r²SCAN single point with band energies, 3 runs (80 atoms): from 16 s (12 k-points, bands at 12 k-points) to 27 s (12 k-points, bands at 42 k-points) on 16 vCPUs (AMD EPYC), summing to 61 s.", "Our DFT code, HSE06 single point with band energies (80 atoms, 10 k-points, bands at 1 k-point): 4.2 min on 32 vCPUs (AMD EPYC).", "Our DFT code, r²SCAN DFPT Γ-point phonons, permittivity and Born charges with their ground state (80 atoms, 12 k-points, further k-points of its own for the field's response): 5.2 min on 16 vCPUs (AMD EPYC).", "pydefect, finite-size charge corrections, 5 runs: 4 to 5 s each on 4 vCPUs (AMD EPYC), summing to 21 s.", "Its runs, timed or not, include those on the perfect crystal, and any on an element, but not those behind its hull of competing phases."]}}